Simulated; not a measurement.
{"title": "an adsorbed RuF₅ taking F from the terrace, and leaving as RuF₆, on Ru(10-10) with 1 F on the cell's terrace", "sort": "a metal adatom's uptake of a ligand, and its desorption", "process": "chemical etching, by neutral molecules or atoms in a vacuum, with no ions, light or solvent", "equation": "*RuF₅ + *F → RuF₆(g)", "notation": "A star marks an atom or group that is bound to the metal, and (g) one molecule in the gas. The adatom is written with every ligand that touches it, whether or not that also touches the terrace.", "surface": "Ru(10-10), with one Ru adatom as *RuF₅, and 1 further F on the terrace in each cell (1.1 per nm²). A learned potential relaxed 240 arrangements, and DFT 3 of the lowest that have just those ligands on the adatom, a further F near it and a whole terrace. The lowest that kept those ligands and the terrace in DFT is used, and another form may be lower.", "series": [{"series": "A metal's adatom takes a ligand from the terrace and desorbs (the element that it takes: F; the atoms of that element that it already has: 5; its other ligands, which are O atoms: 0; the atoms of that element on the cell's terrace: 1)", "what_changes": "the metal and its face", "here": "Ru on Ru(10-10)"}, {"series": "A metal's adatom takes a ligand from the terrace and desorbs (the metal and its face: Ru on Ru(10-10); the element that it takes: F; its other ligands, which are O atoms: 0; the atoms of that element on the cell's terrace: 1)", "what_changes": "the atoms of that element that it already has", "here": 5}, {"series": "A metal's adatom takes a ligand from the terrace and desorbs (the metal and its face: Ru on Ru(10-10); the element that it takes: F; the atoms of that element that it already has: 5; its other ligands, which are O atoms: 0)", "what_changes": "the atoms of that element on the cell's terrace", "here": 1}], "method": {"slab": "The slab was cut from the bulk crystal, with 8 atomic layers. The lowest 4 are held at the bulk's places. For this record DFT relaxed all but the 32 held atoms of the slab's 71 (Ru₆₅F₆), in a periodic cell of 10.79 by 10.07 Å at 122° (0.92 nm²) that is 25 Å high.", "dft": "Plane-wave PAW DFT, with a cutoff of 570 eV (around which the plane waves fade out), a 3×3 mesh of k-points centred on Γ, Gaussian smearing of 0.2 eV and a dipole correction. Each gas is one molecule in a box, at the same cutoff. Structures were converged on r²SCAN+rVV10's own forces, to 0.03 eV/Å unless a doubt says otherwise, by our optimiser, in which a learned potential only chooses the next point. Each energy is then a single point with a search for lower electronic states, magnetic ones included.", "search": "Paths were searched with the potential PET-MAD (PET-MAD-S 1.6, learned from r²SCAN without spin), with D3(BJ) added. From 2 choices of reacting atoms it relaxed 240 poses with the bonds half made, tried to climb from 0 of them to saddles, and drove the bonds from 30 other starts, and found 7 paths, repeats included. The choices were of these sorts: with F pulled along the terrace; with F pulled off the terrace. One of the lowest paths was then tried in DFT. A path, or another reaction altogether, may exist. Beside those counts, a second search from 20 new starts, with another learned potential, offered DFT no further path.", "zero_point_terms": "They are harmonic, from the vibrations of 10 atoms at and around the reacting bonds, with all the others held.", "warnings": "The optimiser's points go through the program's interface for dynamics, which can warn of a trajectory's energy whenever the search jumps to an unrelated structure. A real change of electronic state at a given structure shows against its single point, and is then listed as a doubt."}, "known_errors": ["This sort of step hasn't been checked against measurements. In a related check of 14 measured bonds of H, O, Cl and I atoms to metals, r²SCAN+rVV10 overbound by a mean 12% (28% in the four with a halogen), where RPBE erred by 5%.", "In 25 such steps whose site and path were searched again, from other seeds and harder, the barrier moved by a mean 0.09 eV (16%). It fell by 0.1 to 0.2 eV in four, and rose by 0.1 to 0.5 eV in six. ", "Energies are electronic ones, extrapolated to no smearing, with no zero-point, thermal or entropy terms and no spin–orbit coupling. They hold for this slab and coverage, and the slab's size wasn't varied for this case.", "The adatom stands for one that a step edge, an ion or earlier etching has supplied, and the cost of making it isn't included. Real metals often etch through a thicker reacted layer, or as dimers and trimers, which weren't calculated."], "doubts": ["The leaving molecule has an open shell, for which semilocal DFT without spin–orbit coupling is less sure. That bears only on the energies to the gas.", "Some of these results are doubtful; see the notes after them."], "reacting_bonds": {"mechanism_searched": "The adatom binds one more F, which may also stay bound to the terrace. The path ends at the adsorbed RuF₆, if that has a minimum, and the desorption is then given only as an energy.", "bonds_to_form": ["Ru65–F71"], "bonds_free_to_break_or_stay": ["Ru59–F71", "Ru61–F71"]}, "outcome": "No path for this step was found, so the barrier is unknown. The search ended thus: “The search hadn't ended after 283 DFT calculations.” The product is the lowest that a separate search with the potential found, relaxed by DFT.", "values": [{"quantity": "barrier", "definition": "No path was found.", "eV": null}, {"quantity": "reaction energy", "definition": "The energy of the products apart less that of the surface before the step. It's negative where the step releases energy.", "eV": {"r²SCAN+rVV10": 7.81, "rev-vdW-DF2": 7.1, "RPBE": 5.54}, "agreement": "The slab's 2 methods with dispersion agree on the sign, and span 0.71 eV, or 9% of r²SCAN+rVV10's value. RPBE, without dispersion, has the same sign as r²SCAN+rVV10.", "zero_point_term_to_add_eV": {"r²SCAN+rVV10": 0.0}}, {"quantity": "reaction energy to the lowest adsorbed product found", "definition": "The energy of the lowest adsorbed product of a separate search, to which no path was calculated, less that of the surface before the step. In it the adatom is on 1 terrace atom, and has F at 1.85 Å (clear of the terrace), F at 1.85 Å (clear of the terrace), F at 2.00 Å (on 1 terrace atom), F at 2.03 Å (on 1 terrace atom), F at 2.12 Å (on 2 terrace atoms) and F at 2.12 Å (on 2 terrace atoms).", "eV": {"r²SCAN+rVV10": 2.65, "rev-vdW-DF2": 2.72, "RPBE": 2.63}, "agreement": "The slab's 2 methods with dispersion agree on the sign, and span 0.07 eV, or 3% of r²SCAN+rVV10's value. RPBE, without dispersion, has the same sign as r²SCAN+rVV10."}, {"quantity": "desorption energy from the lowest adsorbed product found", "definition": "The energy of the products apart less that of this adsorbed product. No barrier to it was searched for.", "eV": {"r²SCAN+rVV10": 5.17, "rev-vdW-DF2": 4.38, "RPBE": 2.9}, "agreement": "The slab's 2 methods with dispersion agree on the sign, and span 0.79 eV, or 15% of r²SCAN+rVV10's value. RPBE, without dispersion, has the same sign as r²SCAN+rVV10."}], "notes": ["In rev-vdW-DF2 the atoms' moments differ much from r²SCAN+rVV10's in the surface before the step and the surface after the step.", "In RPBE the atoms' moments differ much from r²SCAN+rVV10's in the surface before the step and the surface after the step."], "states": {"about": "All of these are r²SCAN+rVV10's, unless a key names another method. An atom's number is its place in the cell, and a bonded neighbour is any atom within about 1.3 times the sum of the covalent radii, which at a saddle can be a mere contact. Energies count from the surface before the step, with any arriving gas far away. Atoms' moments are Hirshfeld's. Where a molecule has no bound empty level, its LUMO is a state of its box. A d band's centre is taken from 10 eV below the Fermi level to 5 eV above. The dipole is the whole cell's, and is positive where its positive end is on top.", "in_order": [{"state": "the surface before the step", "is": "a minimum", "energy_eV": 0.0, "lengths_Å": {"Ru65–F71": 5.8, "Ru59–F71": 2.1, "Ru61–F71": 2.09}, "bonded_neighbours_Å": {"Ru59": "F71 2.10, 8 Ru at 2.59 to 2.73", "Ru61": "F71 2.09, 8 Ru at 2.59 to 2.74", "Ru65": "F66 1.88, F67 2.02, F68 2.02, F69 2.05, F70 2.05, Ru49 2.62, Ru62 2.65, Ru64 2.65", "F71": "Ru61 2.09, Ru59 2.10"}, "bader_charges_e": {"Ru59": 0.25, "Ru61": 0.25, "Ru65": 1.47, "F71": -0.63}, "moments_muB": {"cell": 0.0, "Ru59": 0.63, "Ru61": -0.63, "Ru65": 0.0, "F71": 0.0}, "work_function_eV": 6.65, "d_band_centres_from_the_fermi_level_eV": {"Ru59": -1.78, "Ru61": -1.78, "Ru65": -1.49}, "cell's_moment_by_method_muB": {"r²SCAN+rVV10": 0.0, "rev-vdW-DF2": 0.0, "RPBE": 0.0}, "dipole_e_Å": -0.9}, {"state": "the surface after the step", "is": "a minimum", "bonded_neighbours_Å": {"Ru59": "8 Ru at 2.60 to 2.70", "Ru61": "8 Ru at 2.60 to 2.70"}, "bader_charges_e": {"Ru59": -0.05, "Ru61": -0.05}, "moments_muB": {"cell": 0.0, "Ru59": 0.77, "Ru61": -0.77}, "work_function_eV": 4.86, "cell's_moment_by_method_muB": {"r²SCAN+rVV10": 0.0, "rev-vdW-DF2": 0.0, "RPBE": 0.0}, "dipole_e_Å": 0.01}, {"state": "the leaving gas", "is": "a molecule of RuF₆", "lengths_Å": {"Ru65–F71": 1.82}, "bonded_neighbours_Å": {"Ru65": "F69 1.82, F68 1.82, F70 1.82, F71 1.82, F67 1.82, F66 1.82", "F71": "Ru65 1.82"}, "bader_charges_e": {"Ru65": 2.71, "F71": -0.45}, "moments_muB": {"molecule": 2.0, "Ru65": 1.34, "F66": 0.11, "F67": 0.11, "F68": 0.11}, "homo_lumo_gap_eV": {"r²SCAN+rVV10": 0.34}}]}, "structures": {"about": "Positions in Å of the reacting groups and the atoms that hold them, with the vacuum along +z. The minima and saddles are r²SCAN+rVV10's. The slab is periodic in its plane, so two bonded atoms may be printed a cell apart.", "the surface before the step": "Ru49 4.05 5.32 12.95; Ru57 5.41 7.43 13.78; Ru59 8.14 7.47 13.73; Ru61 -0.05 7.47 13.73; Ru62 2.69 3.25 13.76; Ru63 2.69 7.43 13.78; Ru64 5.40 3.25 13.76; Ru65 4.04 4.72 15.50; F66 4.04 5.07 17.34; F67 5.39 3.25 15.81; F68 2.70 3.25 15.81; F69 5.38 6.28 15.47; F70 2.70 6.28 15.47; F71 4.05 -1.08 15.37", "the surface after the step": "Ru49 -6.74 5.31 13.01; Ru57 -5.39 7.44 13.69; Ru59 -2.70 7.44 13.69; Ru61 0.00 7.44 13.69; Ru62 -2.70 11.69 13.69; Ru63 -8.09 7.44 13.69; Ru64 0.00 11.69 13.69"}, "notes_on_the_results": {"doubts": ["In r²SCAN+rVV10 this slab is slightly lower with weak magnetic moments, which are probably an artefact of the functional."]}, "run_times": ["search for an adatom's site with the learned potential PET-MAD and D3(BJ), 2 runs (71 atoms): 829 to 886 s each on 16 vCPUs (AMD EPYC).", "r²SCAN+rVV10 relaxation, with the learned potential PET-MAD choosing the steps, 11 runs (64 to 71 atoms): 434 to 5,130 s each on 16 vCPUs (AMD EPYC, AMD EPYC 9755, Intel Xeon, Intel Xeon 6975P-C).", "r²SCAN+rVV10 single point, with a search for lower electronic states, 11 runs (64 to 71 atoms): 2,004 to 6,452 s each on 16 vCPUs (AMD EPYC, AMD EPYC 9755, Intel Xeon, Intel Xeon 6975P-C).", "r²SCAN+rVV10 relaxations of a molecule in the DFT code, from several shapes and spins (7 atoms): 425 s on 8 vCPUs (Intel Xeon).", "search for the step's paths with the learned potential PET-MAD and D3(BJ), 2 runs (71 atoms): 3,587 to 5,398 s each on 16 vCPUs (AMD EPYC, AMD EPYC 9755).", "starts for a second search with the learned potential PET-MAD and D3(BJ), 2 runs (71 atoms): 253 to 428 s each on 8 vCPUs (AMD EPYC, Intel Xeon).", "searches for saddles and their ends with a learned potential, and not DFT, 2 runs (71 atoms): 179 to 269 s each on one shared H100.", "single points on a second search's paths with the learned potential PET-MAD and D3(BJ) (71 atoms): 43 s on 4 vCPUs (AMD EPYC).", "r²SCAN+rVV10 search for saddles and their ends in the DFT code, with the learned potential PET-MAD choosing the steps, 2 runs (71 atoms): 54,011 to 54,228 s each on 16 vCPUs (AMD EPYC).", "search for the lowest product with the learned potential PET-MAD and D3(BJ) (71 atoms): 87 s on 16 vCPUs (Intel Xeon).", "r²SCAN+rVV10 relaxation of a molecule in the DFT code, with the learned potential PET-MAD choosing the steps (7 atoms): 133 s on 8 vCPUs (AMD EPYC 9755).", "r²SCAN+rVV10 single point of a molecule in the DFT code, with a search for lower electronic states (7 atoms): 108 s on 8 vCPUs (AMD EPYC 9755).", "r²SCAN+rVV10 relaxation of a molecule in the DFT code, with the learned potential PET-MAD choosing the steps (7 atoms): 105 s on 16 vCPUs (AMD EPYC).", "r²SCAN+rVV10 single point of a molecule in the DFT code, with a search for lower electronic states (7 atoms): 89 s on 16 vCPUs (Intel Xeon).", "rev-vdW-DF2 single point of a molecule in the DFT code, with a search for lower electronic states (7 atoms): 106 s on 8 vCPUs (AMD EPYC 9755).", "RPBE single point of a molecule in the DFT code, with a search for lower electronic states (7 atoms): 41 s on 8 vCPUs (AMD EPYC 9755).", "rev-vdW-DF2 single point, with a search for lower electronic states, 3 runs (64 to 71 atoms): 662 to 1,704 s each on 16 vCPUs (AMD EPYC 9755).", "RPBE single point, with a search for lower electronic states, 3 runs (64 to 71 atoms): 558 to 2,041 s each on 16 vCPUs (AMD EPYC 9755, Intel Xeon 6975P-C).", "r²SCAN+rVV10 force constants by finite differences in the DFT code, 2 runs (64 to 71 atoms): 3,059 to 9,289 s each on 16 vCPUs (AMD EPYC 9755).", "r²SCAN+rVV10 force constants by finite differences in the DFT code (7 atoms): 725 s on 8 vCPUs (AMD EPYC 9755).", "single points on a second search's paths with the learned potential PET-MAD and D3(BJ) (71 atoms): 32 s on 8 vCPUs (Intel Xeon)."]}